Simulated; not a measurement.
{"formula": "YTaO4", "space_group": "I4_1/a", "property": "point defect", "of": {"defect": "interstitial Ta"}, "method": {"name": "r²SCAN supercell at one k-point, searched from several starting structures in PBEsol, relaxed in VASP, given its energies by single points in our DFT code, corrected for its size, and set against HSE06's band edges", "program": "VASP 6.6.1 for the supercells' structures, with our DFT code for their energies, our DFT code for the band edges and the permittivity, and pydefect 0.10.1 for the correction", "known_error": "This sort of defect wasn't checked systematically, but donors' levels deeper than 0.1 eV were 0.4 eV from measured ones on average, and anion vacancies' 0.6 eV; formation energies were 0.5 eV off for Schottky and Frenkel pairs, nearly all in halides, and a like calculation of neutral oxygen vacancies was 0.8 eV off. All those tests but the oxygen vacancies' had VASP's energies for the supercells, and not our DFT code's. The cells weren't relaxed again in our DFT code, which would usually change the energies only slightly. A capture's relaxation and emission peak are more sensitive to that."}, "notes": ["Charges from +5 to −1 were calculated, in a supercell of 60 atoms whose images lie 9.9 Å apart. There, at one mean-value k-point, away from Γ, VASP relaxed 17 defect structures with PBEsol, and then, with r²SCAN, the best at each charge that the defect held. A relaxation stops, often at its first step in the second functional, once it is predicted to gain under 4 meV more in the first or 8 meV in the second, and that gain is counted. One that runs out of steps may have up to 50 meV left. The size correction (after Kumagai and Oba) uses a static permittivity of 15 to 21 by axis.", "The remaining notes are on the crystal's structure and ground state.", "In a wide-gap oxide of Ti, V, Nb, Ta, Mo or W, the gap in r²SCAN is typically 0 to 15% below the measured edge of absorption, by our tests."], "caution": "Some of these results are doubtful; see the notes after them.", "values": {"host_band_gap_eV": 6.06, "stable_charges": [5, 4, 3, 1, 0, -1], "further_charges_may_be_stable": true, "transition_levels": [{"charges": "+5/+4", "above_valence_band_eV": 2.86, "below_conduction_band_eV": 3.2}, {"charges": "+4/+3", "above_valence_band_eV": 3.14, "below_conduction_band_eV": 2.92}, {"charges": "+3/+1", "above_valence_band_eV": 3.87, "below_conduction_band_eV": 2.19}, {"charges": "+1/0", "above_valence_band_eV": 4.74, "below_conduction_band_eV": 1.31}, {"charges": "0/-1", "above_valence_band_eV": 4.98, "below_conduction_band_eV": 1.08}], "formation_energy_with_fermi_level_at_valence_band_top_eV": {"+5": -13.32, "+4": -10.46, "+3": -7.32, "+2": -3.4, "+1": 0.42, "0": 5.16, "-1": 10.14}, "formation_energy_with_fermi_level_in_mid_gap_eV": 1.65, "growth_for_these_energies": {"favours_the_defect": "most", "chemical_potentials_from_elements_at_0_K_eV": {"Ta": 0.0}, "in_equilibrium_with": ["elemental Ta"]}, "opposite_growth": {"chemical_potentials_from_elements_at_0_K_eV": {"Ta": -8.74}, "in_equilibrium_with": ["O₂ gas at 1000 K and 1 bar", "solid Y₃TaO₇ from the Materials Project"], "adds_to_formation_energy_eV": 8.74}, "unpaired_electrons": {"+5": 0, "+4": 1, "+3": 0, "+1": 0, "0": 1, "-1": 0}, "capture_of_a_carrier": {"charge_before": 3, "captures": "hole", "zero_phonon_line_eV": 3.14, "relaxation_energy_eV": 1.06, "mean_phonon_energy_meV": 68, "huang_rhys_factor": 15.6, "classical_barrier_to_nonradiative_capture_eV": 1.01, "emission_peak_if_radiative_eV": 2.07, "emission_width_at_300_K_eV": 0.68}}, "structure": {"origin_choice": 2, "cell": {"a": 5.198, "c": 10.96}, "sites": [["Y", "4a", 0, 0.25, 0.125], ["Ta", "4b", 0, 0.25, 0.625], ["O", "16f", 0.1793, 0.0015, 0.7156]], "relaxed_in": "r²SCAN", "starting_structure": "a guess, made by putting other elements into another crystal's structure, and relaxing or resizing it with learned potentials"}, "ground_state": {"method": "r²SCAN", "program": "our DFT code", "energy_above_hull_meV_per_atom": 15, "magnetic_order": "none"}, "notes_on_the_results": {"notes": ["Aligned by the mean electrostatic potential, HSE06's valence-band top lies 0.71 eV below r²SCAN's, and its conduction-band bottom 0.40 eV above r²SCAN's, whose gap is 4.94 eV with the supercell's settings. These values leave out spin–orbit coupling, which narrows the ground state's gap by 0.02 eV. Unless it is said below, a deep level stays put while those edges move, so its depth changes by that edge's shift.", "The formation energies and levels are from single points in our DFT code with r²SCAN, at the same k-point, on the structures that VASP relaxed: the perfect cell's and the defect's at charges of +5, +4, +3, +2, +1, 0 and −1. The elements' energies are our DFT code's too, as the chemical potentials are. The structures, the spins, the orbitals that decide which states count and the relaxation that follows a capture are VASP's. So are r²SCAN's own gap and band edges above, and the energy by which the perfect crystal traps a carrier, which therefore compares only roughly with the energies here.", "The level (+3/+1) takes more than one electron at once, but there the charge +2 lies 0.05 eV higher, so near that a negative U isn't shown.", "At a charge of +3, it has 6 O at 2.00 to 2.09 Å. At a charge of +4, with one unpaired electron and 77% of the atoms' spin on two Ta, it has 6 O at 1.98 to 2.04 Å, and one Ta atom has moved 0.8 Å away from it. At a charge of +1, it has 6 O at 2.03 to 2.21 Å. At a charge of +5, it has 6 O at 1.94 to 1.99 Å, and one Ta atom has moved 1.0 Å away from it. At a charge of 0, with one unpaired electron and 82% of the atoms' spin on three Ta, it has 6 O at 2.13 to 2.23 Å and 1 Ta at 2.55 Å.", "At a charge of +3 the defect can capture a hole from the valence-band top, which frees 3.14 eV. The atoms then move, by 2.7 amu^½ Å in mass-weighted distance, and give 1.06 eV to phonons, so the emission peaks at 2.07 eV. Of that relaxation, 0.52 eV is the correction for the cell's size, mostly for the ions' polarisation beyond it. The motion and its forces are only those within the cell. By the forces that set off that motion, the phonons' mean energy is 68 meV, and so the Huang–Rhys factor is 16. That makes the band 0.63 eV wide at half its height in the cold, and 0.68 eV at 300 K. The two states' parabolas cross 1.0 eV up, which is the classical barrier to capture without light. Any error in HSE06's gap passes into these energies. Stiff modes rule the phonons' mean energy, so the Huang–Rhys factor is a lower bound. This isn't the light of a transition within Ta's own d or f shells, which wasn't calculated. The hole is taken from its band's edge, though by this method it first traps itself in this crystal, by 0.48 eV, which would lower the zero-phonon line by as much. In our tests in GaN, this method's emission peaks were 0.15 to 0.9 eV too low.", "Where Ta has a partly filled d or f shell, its levels are less sure, since r²SCAN misplaces such a shell. At a charge of +5 the correction for the cell's size is 3.7 eV. It takes the charge as a point, and hasn't been tested here at so high a charge, so what rests on that state is less sure than usual.", "O₂ is taken as no richer than at 1000 K and 1 bar, and all else is at 0 K. With the Fermi level less than 2.66 eV above the valence-band top its energy is below zero, so it would form until it had pushed the Fermi level back.", "The size correction reaches 3.7 eV, so the energy at a charge of +5, +4 and +3 is less sure. The charge 0 is stable by only 0.12 eV, which is within this method's error, so it may not be stable at all. Its structure at a charge of −1 isn't described here, and may differ by bonds that are broken or made. Each charge's spin was chosen at a k-point that splits degenerate levels, and in PBEsol unless another came close there, so a higher one may be the true one. Only its likeliest places were calculated, so a lower one may have been missed. Only the nearest neighbours are listed, so longer bonds may be left out. In such a compound of Ta, HSE06's gap may be too wide as well as too narrow, and the levels' depths err with it. The edges' error also passes into the formation energies of charged states, and of those with a shallow or localised carrier.", "The remaining notes are on the crystal's structure and ground state.", "The crystal lies 15 meV per atom above another structure of this formula, a measured one (COD 1535553) in space group P2/c."]}, "run_times": {"this_property": ["Our DFT code, r²SCAN single point (12 atoms, 75 k-points): 7 s on 4 vCPUs (Intel Xeon).", "Our DFT code, HSE06 single point with band energies (12 atoms, 32 k-points, bands at 4 k-points): 28 s on 16 vCPUs (Intel Xeon).", "Our DFT code, r²SCAN single point with band energies (12 atoms, 128 k-points, bands at 4 k-points): 9 s on 4 vCPUs (Intel Xeon).", "Our DFT code, r²SCAN DFPT Γ-point phonons, permittivity and Born charges with their ground state (12 atoms, 75 k-points, further k-points of its own for the field's response): 15 s on 16 vCPUs (AMD EPYC).", "pydefect, finite-size charge corrections, 23 runs: 2 to 6 s each on 4 vCPUs, summing to 64 s.", "Our DFT code, r²SCAN single point, 8 runs (1 k-point): from 12 s (61 atoms, charged cell) to 55 s (61 atoms, spin-polarised) on 4 vCPUs (Intel Xeon), summing to 3.8 min.", "Its runs, timed or not, include those on the perfect crystal, and any on an element, but not those behind its hull of competing phases."]}}